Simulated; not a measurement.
{"material": "amorphous SiO₂/largely crystalline HfO₂ with an oxide layer of In", "family": "dipole layers between amorphous silica and largely crystalline hafnia", "design": {"dopant": "In", "codopant": null, "share": 50}, "added_cations_1e14_per_cm2": {"In": 7.26}, "method": "Learned potentials made this structure. NEP89 quenched the two films, and PET-MAD relaxed them, and then, with every mass set to 25 u, melted the middle of the stack at 5000 K, held it at 3200 K for 4.5 ps, cooled it to 1400 K in 9 ps and then to 100 K, and relaxed it. r²SCAN at 500 eV (PAW, Γ point, dipole correction) then relaxed it for up to 12 steps, towards 0.12 eV/Å. Atoms tagged 0 stayed where the potentials put them, and those tagged 2 moved as one body. The undoped stacks' and crystalline oxides' values were calculated beforehand in the DFT code, with the same PAW files. A threshold shift is the vacuum step of a blank, which is the same stack with a layer of HfO₂, less this stack's.", "check_against_measurements": "This method missed its check: for six elements, differences between mean shifts were 0.32 V off, where 0.25 was allowed and predicting no change gives 0.44. That supports a large change's direction, and not its size. The other quantities are unchecked. No measured shift was compared for In.", "limits": "There is no silicon channel, gate metal or fixed charge, and the layer was put at the interface by hand. The potentials have no explicit long-range electrostatics. PET-MAD's energies favour large dipoles more than r²SCAN's do, so it probably exaggerates differences between layers. The slab's free faces can set its gap. The melt's height is fixed by an assumed volume for each oxide, which the added thickness mostly repeats.", "note": "This is one small glass. Its step scatters from glass to glass by 0.6 to 1.2 V, depending on the layer, so only the mean of many is a prediction. A state's shares are as the DFT code divides it among the atoms, and another division would give other shares.", "zero_of_the_shifts": "The blank only adds HfO₂ to HfO₂, which should shift nothing, yet its vacuum step lies 0.26 ± 0.05 V from that of the stack with no layer, for an unknown cause. So the zero of these shifts is unsure by about that much, and those from the blank were mostly more negative than the measured ones. This layer's mean shift is negative from the blank and positive from the stack with no layer, so the calculation doesn't show which way it moves a threshold.", "threshold_shift_of_all_cells_V": {"mean": -0.026, "standard_error": 0.066, "cells": 124, "mean_from_the_stack_with_no_layer": 0.25}, "r2SCAN": {"vacuum_step_hafnia_less_silica_eV": -1.989, "slab_gap_eV": 2.742, "highest_filled_state_shares": {"Si": 0.0, "O": 0.96, "Hf": 0.02, "In": 0.01}, "lowest_empty_state_shares": {"Si": 0.02, "O": 0.56, "Hf": 0.04, "In": 0.39}, "threshold_shift_V": 0.123, "largest_force_left_eV_per_angstrom": 0.093, "dopants": {"In": {"effective_coordination_number": 4.74, "oxygen_bond_angstrom": 2.136, "share_of_its_oxygens_on_Si": 0.43, "share_of_its_oxygens_on_Hf": 0.57}}, "Si_O_Si_bridges": 42, "oxygens_on_one_Si": 12, "O_O_bonds": 0}, "structure_from_the_learned_potentials": {"cell_angstrom": [10.5, 10.5, 29.0], "elements": "Si O O O O Si O Si O O O O O O O O Si O O O O Si Si O Si Si Si Si O O O O O O O O O Si O O O Si Si O O O Si O Si Si Si Si O O Si O O O O O O O Si Si O O Si Si O Si O O O O O O O Hf O O O O O O Hf Hf Hf Hf Hf Hf Hf O O Hf Hf Hf Hf Hf Hf Hf Hf Hf Hf O O O O O Hf O O O Hf O O Hf O O O O O O O O O O O O O Hf O O Hf O O O O O Hf O O O O O O O O In In O O O In In O In O In O O In In O O", "tags": "00000110011001011111111110001000100000011011111001110100100101001111111022111212111212111222212111111221221221112122111222122212221122221112211211111111111111111111", "positions_angstrom": [[9.438, 1.567, 7.353], [3.667, 6.087, 7.512], [10.252, 8.343, 5.732], [7.912, 2.169, 7.506], [0.241, 3.894, 8.634], [0.727, 6.892, 11.529], [7.866, 1.587, 13.167], [0.986, 3.529, 7.26], [6.335, 0.138, 7.267], [6.033, 5.802, 11.756], [5.623, 0.648, 11.494], [3.45, 8.221, 9.035], [4.907, 9.695, 5.375], [0.86, 1.417, 11.317], [9.073, 8.654, 8.232], [3.961, 5.218, 13.255], [2.835, 1.596, 15.164], [7.196, 2.845, 11.114], [4.198, 2.386, 14.707], [4.724, 9.668, 13.551], [1.655, 7.779, 12.456], [6.095, 7.084, 10.758], [7.436, 3.034, 12.712], [1.154, 5.892, 10.311], [10.381, 5.081, 9.628], [6.342, 1.71, 7.622], [2.511, 9.424, 8.445], [1.383, 8.343, 5.936], [2.018, 2.518, 16.302], [2.467, 2.821, 7.383], [5.47, 8.047, 7.316], [5.261, 2.635, 6.806], [8.474, 4.237, 13.151], [9.355, 0.16, 6.572], [1.267, 4.969, 6.586], [10.402, 2.577, 6.497], [9.43, 6.233, 8.972], [3.481, 10.419, 5.787], [10.253, 1.352, 8.747], [1.653, 10.214, 9.558], [5.376, 6.485, 9.439], [2.72, 5.62, 6.266], [5.502, 2.701, 15.607], [9.668, 4.288, 10.849], [5.793, 1.863, 9.154], [5.366, 8.433, 11.285], [5.083, 4.547, 12.342], [7.583, 8.795, 5.987], [6.082, 9.27, 6.452], [5.772, 2.128, 10.744], [5.709, 9.691, 12.299], [9.007, 7.678, 9.536], [2.229, 6.995, 5.502], [9.514, 10.265, 10.553], [9.071, 9.065, 6.643], [2.196, 9.582, 5.217], [10.5, 5.888, 12.674], [1.453, 8.596, 7.542], [3.56, 4.339, 5.599], [7.58, 7.582, 10.278], [3.37, 10.364, 7.427], [10.044, 7.836, 10.845], [4.518, 7.212, 8.324], [3.714, 2.834, 6.286], [2.061, 1.489, 13.753], [3.029, 0.202, 15.92], [0.707, 1.654, 12.916], [9.907, 4.391, 12.436], [6.08, 3.693, 13.331], [0.312, 0.549, 10.038], [4.714, 3.344, 11.224], [3.457, 1.497, 5.356], [0.362, 9.828, 21.757], [3.866, 2.054, 21.965], [10.137, 0.624, 13.606], [2.412, 7.74, 15.832], [5.389, 0.418, 19.578], [7.365, 0.581, 23.345], [7.423, 10.012, 15.54], [7.361, 9.827, 21.758], [1.726, 5.406, 14.917], [3.587, 5.822, 17.544], [2.09, 8.528, 20.05], [5.613, 6.988, 23.776], [7.345, 4.819, 19.64], [3.864, 0.58, 23.344], [8.453, 1.012, 15.018], [7.265, 9.724, 19.606], [0.331, 4.869, 19.663], [2.113, 8.419, 22.241], [9.114, 3.172, 22.261], [9.112, 4.546, 23.73], [2.115, 1.731, 23.781], [9.075, 7.198, 17.851], [5.614, 8.418, 22.241], [0.469, 9.804, 19.584], [2.037, 2.166, 18.432], [5.837, 2.084, 18.635], [3.821, 4.736, 19.565], [2.09, 7.267, 17.961], [3.906, 9.571, 19.658], [7.363, 5.838, 23.355], [3.863, 5.838, 23.355], [5.703, 3.441, 20.187], [9.113, 6.987, 23.776], [5.612, 9.792, 23.708], [2.029, 3.38, 20.143], [2.111, 4.546, 23.73], [5.615, 3.17, 22.262], [5.329, 1.645, 16.822], [0.316, 3.236, 13.098], [7.721, 1.004, 18.816], [0.363, 5.837, 23.354], [5.65, 8.508, 20.143], [3.862, 4.578, 21.776], [0.364, 0.581, 23.344], [9.138, 8.983, 20.086], [3.879, 3.044, 18.453], [7.438, 8.476, 18.047], [0.362, 4.579, 21.774], [5.613, 4.546, 23.729], [7.364, 4.58, 21.775], [2.476, 0.37, 19.116], [0.364, 2.056, 21.965], [9.116, 9.791, 23.709], [2.112, 6.987, 23.774], [0.122, 1.169, 19.069], [3.864, 7.302, 21.959], [0.362, 7.301, 21.957], [9.114, 8.417, 22.241], [9.122, 3.525, 20.073], [0.49, 3.509, 18.166], [2.115, 3.17, 22.261], [9.114, 1.73, 23.783], [7.363, 7.301, 21.958], [7.366, 2.056, 21.966], [7.331, 3.427, 18.136], [8.599, 6.662, 15.874], [9.176, 2.313, 18.082], [5.616, 1.73, 23.783], [2.115, 9.793, 23.709], [9.145, 6.08, 19.592], [0.417, 6.028, 17.618], [3.859, 9.826, 21.756], [3.898, 8.475, 17.973], [5.486, 5.858, 19.577], [7.231, 9.223, 12.843], [7.563, 8.157, 14.787], [4.053, 9.056, 15.367], [5.456, 7.423, 15.66], [5.452, 4.339, 15.959], [9.266, 3.734, 16.351], [0.681, 4.267, 16.15], [0.913, 7.307, 14.376], [9.623, 1.17, 16.584], [5.588, 7.158, 17.863], [9.61, 8.31, 14.009], [7.541, 4.731, 16.078], [7.118, 2.564, 15.388], [2.112, 5.93, 19.624], [9.275, 9.54, 12.389], [3.837, 5.658, 15.29], [7.332, 5.918, 17.863], [0.302, 8.533, 18.008]]}, "structure_after_r2SCAN": {"cell_angstrom": [10.5, 10.5, 29.0], "elements": "Si O O O O Si O Si O O O O O O O O Si O O O O Si Si O Si Si Si Si O O O O O O O O O Si O O O Si Si O O O Si O Si Si Si Si O O Si O O O O O O O Si Si O O Si Si O Si O O O O O O O Hf O O O O O O Hf Hf Hf Hf Hf Hf Hf O O Hf Hf Hf Hf Hf Hf Hf Hf Hf Hf O O O O O Hf O O O Hf O O Hf O O O O O O O O O O O O O Hf O O Hf O O O O O Hf O O O O O O O O In In O O O In In O In O In O O In In O O", "tags": "00000110011001011111111110001000100000011011111001110100100101001111111022111212111212111222212111111221221221112122111222122212221122221112211211111111111111111111", "positions_angstrom": [[9.438, 1.567, 7.353], [3.667, 6.087, 7.512], [10.252, 8.343, 5.732], [7.912, 2.169, 7.506], [0.241, 3.894, 8.634], [0.818, 6.965, 11.451], [8.148, 1.646, 13.082], [0.986, 3.529, 7.26], [6.335, 0.138, 7.267], [6.183, 5.815, 11.73], [5.803, 0.682, 11.509], [3.45, 8.221, 9.035], [4.907, 9.695, 5.375], [0.992, 1.523, 11.269], [9.073, 8.654, 8.232], [4.165, 5.242, 13.264], [3.097, 1.746, 15.072], [7.332, 2.886, 11.061], [4.487, 2.465, 14.615], [4.929, 9.783, 13.603], [1.782, 7.886, 12.306], [6.144, 7.119, 10.761], [7.646, 3.08, 12.646], [1.212, 5.956, 10.228], [10.431, 5.112, 9.604], [6.342, 1.71, 7.622], [2.511, 9.424, 8.445], [1.383, 8.343, 5.936], [2.312, 2.739, 16.174], [2.467, 2.821, 7.383], [5.47, 8.047, 7.316], [5.261, 2.635, 6.806], [8.658, 4.295, 13.137], [9.355, 0.16, 6.572], [1.267, 4.969, 6.586], [10.402, 2.577, 6.497], [9.43, 6.233, 8.972], [3.481, 10.419, 5.787], [10.253, 1.352, 8.747], [1.688, 10.238, 9.56], [5.375, 6.522, 9.469], [2.72, 5.62, 6.266], [5.794, 2.819, 15.497], [9.811, 4.317, 10.869], [5.833, 1.871, 9.162], [5.443, 8.458, 11.351], [5.259, 4.562, 12.328], [7.583, 8.795, 5.987], [6.082, 9.27, 6.452], [5.9, 2.151, 10.742], [5.87, 9.731, 12.316], [9.028, 7.685, 9.528], [2.229, 6.995, 5.502], [9.598, 10.353, 10.587], [9.071, 9.065, 6.643], [2.196, 9.582, 5.217], [10.677, 5.964, 12.65], [1.453, 8.596, 7.542], [3.56, 4.339, 5.599], [7.606, 7.628, 10.257], [3.37, 10.364, 7.427], [10.082, 7.869, 10.813], [4.518, 7.212, 8.324], [3.714, 2.834, 6.286], [2.329, 1.598, 13.657], [3.239, 0.395, 15.918], [0.935, 1.751, 12.875], [10.096, 4.463, 12.438], [6.289, 3.709, 13.29], [0.384, 0.618, 10.034], [4.85, 3.36, 11.237], [3.457, 1.497, 5.356], [0.676, 10.024, 21.654], [4.18, 2.25, 21.863], [10.41, 0.713, 13.607], [2.646, 7.936, 15.79], [5.704, 0.61, 19.5], [7.678, 0.778, 23.243], [7.698, 10.143, 15.475], [7.674, 10.024, 21.656], [2.009, 5.616, 14.843], [3.876, 6.004, 17.466], [2.412, 8.718, 19.944], [5.926, 7.185, 23.674], [7.657, 4.989, 19.549], [4.178, 0.776, 23.242], [8.742, 1.132, 14.957], [7.58, 9.918, 19.509], [0.643, 5.04, 19.561], [2.427, 8.615, 22.139], [9.427, 3.368, 22.159], [9.425, 4.742, 23.628], [2.428, 1.928, 23.678], [9.381, 7.376, 17.771], [5.927, 8.615, 22.139], [0.787, 10.004, 19.489], [2.349, 2.343, 18.304], [6.139, 2.266, 18.533], [4.115, 4.916, 19.459], [2.361, 7.46, 17.879], [4.218, 9.778, 19.557], [7.676, 6.035, 23.253], [4.176, 6.035, 23.253], [6.011, 3.621, 20.09], [9.426, 7.184, 23.674], [5.925, 9.989, 23.606], [2.339, 3.559, 20.035], [2.425, 4.742, 23.628], [5.928, 3.367, 22.16], [5.622, 1.781, 16.737], [0.533, 3.331, 13.111], [8.025, 1.193, 18.73], [0.676, 6.034, 23.252], [5.952, 8.695, 20.035], [4.175, 4.775, 21.674], [0.678, 0.778, 23.242], [9.449, 9.173, 19.992], [4.186, 3.228, 18.353], [7.74, 8.658, 17.963], [0.676, 4.776, 21.672], [5.926, 4.743, 23.627], [7.677, 4.777, 21.673], [2.774, 0.554, 19.016], [0.677, 2.253, 21.863], [9.43, 9.987, 23.607], [2.426, 7.184, 23.672], [0.44, 1.369, 18.986], [4.177, 7.498, 21.857], [0.676, 7.498, 21.855], [9.427, 8.614, 22.139], [9.435, 3.703, 19.975], [0.809, 3.696, 18.057], [2.429, 3.367, 22.159], [9.428, 1.927, 23.681], [7.676, 7.498, 21.856], [7.679, 2.253, 21.864], [7.631, 3.605, 18.036], [8.873, 6.812, 15.825], [9.485, 2.486, 17.987], [5.93, 1.927, 23.681], [2.428, 9.99, 23.607], [9.452, 6.255, 19.508], [0.713, 6.21, 17.537], [4.172, 10.023, 21.654], [4.215, 8.692, 17.845], [5.783, 6.032, 19.494], [7.398, 9.235, 12.813], [7.771, 8.267, 14.754], [4.317, 9.241, 15.457], [5.73, 7.557, 15.618], [5.732, 4.452, 15.875], [9.548, 3.901, 16.281], [0.946, 4.45, 16.027], [1.186, 7.484, 14.286], [9.92, 1.32, 16.513], [5.907, 7.344, 17.808], [9.847, 8.425, 13.993], [7.809, 4.884, 16.014], [7.416, 2.677, 15.312], [2.411, 6.116, 19.539], [9.45, 9.629, 12.4], [4.124, 5.801, 15.255], [7.639, 6.089, 17.802], [0.598, 8.724, 17.932]]}, "run_times": ["melt and quench of 2 cells with the learned potential PET-MAD, 64 runs (164 atoms): 2,241 to 4,167 s each on 4 vCPUs (AMD EPYC, Intel Xeon).", "r²SCAN relaxation, 127 runs (164 atoms): 98 to 1,196 s each on 16 vCPUs (AMD EPYC, Intel Xeon).", "HSE06 single point, 4 runs (164 atoms): 420 to 508 s each on 16 vCPUs (AMD EPYC)."]}